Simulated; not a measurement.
{"formula": "C18H10Cl2N4O4", "space_group": "P-1", "property": "spin–orbit splittings at the band edges", "method": {"name": "r²SCAN with spin–orbit coupling", "program": "dft", "known_error": "In our tests on 11 semiconductors with no atom heavier than tellurium, r²SCAN's split-off energies were typically 5% under the measured ones (in Carrier and Wei, arXiv:cond-mat/0403409), while its gaps are usually too narrow, and its spin splittings have had only one test against measurement (Sakano et al., arXiv:1205.3005)."}, "notes": ["The bands, and so the gap, were made self-consistent with spin–orbit coupling, with no atom moved.", "The crystal has an inversion, which with time reversal keeps every level twofold, so no band's spins are split.", "Coordinates of k are in the reciprocal axes of the conventional cell.", "The remaining notes are on the crystal's structure and ground state.", "In a crystal of molecules, the gap in r²SCAN+rVV10 was typically 35 to 45% narrower than by G₀W₀ in our tests."], "structure": {"cell": {"a": 4.57, "b": 9.402, "c": 9.687, "alpha": 108.82, "beta": 92.23, "gamma": 94.17}, "sites": [["C", "2i", 0.0561, 0.1552, 0.3948], ["C", "2i", 0.0544, 0.1145, 0.7667], ["C", "2i", 0.1067, 0.6739, 0.1114], ["C", "2i", 0.0958, 0.9542, 0.7273], ["C", "2i", 0.1769, 0.2274, 0.7224], ["C", "2i", 0.1927, 0.6543, 0.6387], ["C", "2i", 0.3039, 0.9051, 0.8053], ["C", "2i", 0.3507, 0.7531, 0.7611], ["C", "2i", 0.3873, 0.2125, 0.6062], ["H", "2i", 0.2329, 0.6023, 0.0294], ["H", "2i", 0.2218, 0.5347, 0.6011], ["H", "2i", 0.4532, 0.3223, 0.5963], ["H", "2i", 0.4319, 0.9866, 0.8966], ["H", "2i", 0.4189, 0.8403, 0.3732], ["O", "2i", 0.1315, 0.8228, 0.1266], ["O", "2i", 0.2632, 0.1078, 0.4677], ["N", "2i", -0.0064, 0.7009, 0.562], ["N", "2i", 0.0715, 0.3622, 0.8024], ["Cl", "2i", 0.3878, 0.3114, 0.1449]], "relaxed_in": "r²SCAN+rVV10", "starting_structure": "a measured one from the Crystallography Open Database"}, "values": {"r²SCAN_gap_without_the_coupling_eV": 3.17, "r²SCAN_gap_with_the_coupling_eV": 3.17, "valence_top_at": "near k = (0.5, 0, −0.33)", "conduction_bottom_at": "zone-boundary point k = (0, 0, 0.5)", "valence_spin_splitting_meV": 0, "valence_spin_splitting_coefficient_α_eV_Å": 0, "conduction_spin_splitting_meV": 0, "conduction_spin_splitting_coefficient_α_eV_Å": 0}, "ground_state": {"method": "r²SCAN+rVV10", "program": "dft", "energy_above_hull_meV_per_atom": 360, "magnetic_order": "none"}, "notes_on_the_results": {"notes": ["Without the coupling, neither edge is a threefold level that lies clear of the other bands, so no split-off energy is given.", "The remaining notes are on the crystal's structure and ground state.", "Its volume ends 6% smaller than in the measured structure from which it began. The calculation leaves out thermal and zero-point expansion."]}, "run_times": {"this_property": ["r²SCAN single point, 2 runs (38 atoms): 8 s (24 k-points) and 16 s (96 k-points) on 16 vCPUs (Intel Xeon).", "r²SCAN single point with band energies, 3 runs (38 atoms, 24 k-points): from 10 s (bands at 15 k-points) to 22 s (bands at 102 k-points) on 16 vCPUs (Intel Xeon), summing to 49 s.", "r²SCAN+SOC single point with band energies (38 atoms, 24 k-points, with a search for the band edges over many further k-points): 24 s on 16 vCPUs (Intel Xeon).", "Together these used 26 vCPU-minutes."]}}